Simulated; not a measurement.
{"formula": "Y5Ir2Sn", "space_group": "I4/mcm", "property": "plasma frequency and Fermi velocity", "method": {"name": "r²SCAN", "program": "The DFT code and BoltzTraP2 26.3.1", "known_error": "In our tests on 28 metals, its plasma frequencies missed the measured ones by 13% in the median and were mostly too high, most of all in the magnets Fe and FeSn, at 1.7 and 2.6 times the measured."}, "notes": ["BoltzTraP2 interpolated the bands from 6517 irreducible k-points. The sums over the Fermi surface are at 300 K, without spin–orbit coupling. The plasma frequency is Drude's, unscreened. All electrons are taken to have one mean free path λ, which isn't calculated. Correlations that make electrons heavier are left out.", "These are the figures of the magnetic order that is given, and can change much with that order."], "caution": "The crystal's structure or ground state is in some doubt; see the notes after the results.", "values": {"plasma_frequency_eV": 2.26, "rms_fermi_velocity_1e5_m_per_s": 2.3, "resistivity_times_mean_free_path_1e-16_ohm_m2": 24.9, "spin_polarisation_of_current_percent": -15}, "structure": {"cell": {"a": 7.731, "c": 13.682}, "sites": [["Y", "4c", 0, 0, 0], ["Y", "16l", 0.1596, 0.6596, 0.1337], ["Ir", "8h", 0.3609, 0.8609, 0], ["Sn", "4a", 0, 0, 0.25]], "relaxed_in": "r²SCAN", "starting_structure": "a calculated one from the Alexandria database"}, "ground_state": {"method": "r²SCAN", "program": "dft", "energy_above_hull_meV_per_atom": 27, "magnetic_order": "ferromagnetic", "kind_of_order_is_decided_in_this_method": false}, "notes_on_the_results": {"notes": ["The resistivity times λ is 26.0 × 10⁻¹⁶ Ω m² in the ab plane and 23.1 along c, with a harmonic mean of 24.9.", "The mean plasma frequency is 1.48 eV for the majority spin and 1.71 eV for the minority spin, which add in squares. In these sums the two spins have 0.52 and 0.42 states per eV and atom, with root-mean-square velocities of 2.02 and 2.62 × 10⁵ m/s. With one relaxation time, the current's spin polarisation is 15%, in favour of the minority spin.", "The remaining notes are on the crystal's structure and ground state.", "The magnetic order is undecided, since the lowest states are too close to rank with confidence. DFT often gives a metal weak moments that the real one lacks, so this one's may not be real."]}, "run_times": {"this_property": ["r²SCAN single point with band energies, 30 runs (16 atoms, 245 k-points, spin-polarised): from 36 s (bands at 27 k-points) to 3.7 min (bands at 501 k-points) on 16 vCPUs, summing to 59 min.", "BoltzTraP2, band interpolation and Boltzmann transport, 6 runs (16 atoms, 18 bands): from 3 s (148 irreducible k-points) to 59 s (2,266 irreducible k-points) on 4 vCPUs (AMD EPYC), summing to 89 s.", "BoltzTraP2, band interpolation and Boltzmann transport (16 atoms, 18 bands, 6,517 irreducible k-points): 4.7 min on 32 vCPUs (AMD EPYC).", "Together these used 18 vCPU-hours."]}}